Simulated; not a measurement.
{"formula": "KTl2Br4", "space_group": "P2/m", "property": "electric field gradients and quadrupole couplings", "method": {"name": "r²SCAN+rVV10", "program": "dft", "known_error": "In our tests on 74 crystals, none a known magnet or with a U, 83 quadrupole couplings lay typically 10% from the measured ones, but small ones can be far off, and in four salts with nearly degenerate d orbitals Fe's Mössbauer splittings were mostly 1.6 to 3 times too large."}, "notes": ["The gradients are for atoms at rest. Vzz is the tensor's principal value of largest size. A coupling is the size of eQVzz/h, for the isotope's tabulated quadrupole moment Q (Stone, IAEA, INDC(NDS)-0833, 2021). A site's number counts its element's sites in the structure's order.", "Spin–orbit coupling is left out, which can move the gradients at and beside Tl. In our tests it moved some heavy elements' by next to nothing, and Bi's in Bi₂Se₃ by over half.", "We haven't compared a gradient at Tl1 and Tl2 with measurement, so the known error doesn't cover it.", "The gradients are those of the magnetic state, whose order, uneven filling of the orbitals or slight distortion can give a site a gradient or an asymmetry that the structure's symmetry forbids. Where it makes a site's atoms differ, the largest is given. An NQR line leaves out the hyperfine field of that order, which would split it.", "The remaining notes are on the crystal's structure and ground state.", "r²SCAN+rVV10 can choose the wrong magnetic order, or give one to a crystal that really has none."], "caution": "The crystal's structure or ground state is in some doubt; see the notes after the results.", "values": {"sites": {"K": {"Vzz_1e21_V_per_m2": -0.87, "asymmetry": 0.16, "isotope": "39K", "quadrupole_coupling_size_MHz": 1.28, "highest_NQR_line_MHz": 0.641}, "Tl1": {"Vzz_1e21_V_per_m2": 3.71, "asymmetry": 0.67}, "Tl2": {"Vzz_1e21_V_per_m2": -5.45, "asymmetry": 0.23}, "Br1": {"Vzz_1e21_V_per_m2": -11.6, "asymmetry": 0.54, "Vzz_axis": "along its bonds to K and Tl", "isotope": "79Br", "quadrupole_coupling_size_MHz": 86.3, "highest_NQR_line_MHz": 45.2}, "Br2": {"Vzz_1e21_V_per_m2": 12.9, "asymmetry": 0.29, "Vzz_axis": "towards a neighbouring Tl", "isotope": "79Br", "quadrupole_coupling_size_MHz": 96.4, "highest_NQR_line_MHz": 48.9}}}, "structure": {"cell": {"a": 8.054, "b": 4.409, "c": 8.107, "beta": 107.41}, "sites": [["K", "1a", 0, 0, 0], ["Tl", "1e", 0.5, 0.5, 0], ["Tl", "1g", 0.5, 0, 0.5], ["Br", "2m", 0.2821, 0, 0.7852], ["Br", "2n", 0.2664, 0.5, 0.2243]], "relaxed_in": "r²SCAN+rVV10", "starting_structure": "a calculated one from the Alexandria database"}, "ground_state": {"method": "r²SCAN+rVV10", "program": "dft", "energy_above_hull_meV_per_atom": 104, "magnetic_order": "antiferromagnetic"}, "notes_on_the_results": {"notes": ["By Löwdin's projections, Br1's p orbital along the axis of Vzz holds 1.87 electrons, and the two across it 1.75 each on average; Br2's p orbital along the axis of Vzz holds 1.74 electrons, and the two across it 1.86 each on average. These counts move charge from anions to cations, so they compare only between sites with like neighbours, and to about 0.03 electron. In our tests an imbalance of under 0.2 electron followed the gradient poorly.", "The remaining notes are on the crystal's structure and ground state.", "In r²SCAN+rVV10, a gap as narrow as this crystal's is often half the real one, or less.", "By the formula's charges, its Tl has a partly filled s shell, so in the real crystal those ions may split into two valences, and have no moments. In our tests the lowest forms of BaBiO₃, SrBiO₃ and BiO₂ had two Bi sites and no moments."]}, "run_times": {"this_property": ["r²SCAN+rVV10 single point with electric field gradients (14 atoms, 162 k-points, spin-polarised): 40 s on 16 vCPUs (Intel Xeon).", "r²SCAN+rVV10 single point (14 atoms, 162 k-points, spin-polarised): 21 s on 16 vCPUs (AMD EPYC).", "Together these used 16 vCPU-minutes."]}}